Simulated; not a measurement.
{"formula": "SnSb2Se5", "space_group": "P1", "property": "spin–orbit splittings at the band edges", "method": {"name": "r²SCAN with spin–orbit coupling", "program": "dft", "known_error": "In our tests on 11 semiconductors with no atom heavier than tellurium, r²SCAN's split-off energies were typically 5% under the measured ones (in Carrier and Wei, arXiv:cond-mat/0403409), while its gaps are usually too narrow, and its spin splittings have had only one test against measurement (Sakano et al., arXiv:1205.3005)."}, "notes": ["The bands, and so the gap, were made self-consistent with spin–orbit coupling, with no atom moved.", "Coordinates of k are in the reciprocal axes of the conventional cell.", "The remaining notes are on the crystal's structure and ground state.", "The gap in r²SCAN+rVV10 is typically 20 to 30% too narrow, by our tests."], "structure": {"cell": {"a": 6.834, "b": 6.534, "c": 7.131, "alpha": 118.77, "beta": 90.09, "gamma": 105.48}, "sites": [["Sn", "1a", 0, 0, 0], ["Sb", "1a", 0.1141, 0.8046, 0.3831], ["Sb", "1a", 0.4956, 0.9847, 0.8125], ["Se", "1a", 0.3415, 0.2327, 0.6982], ["Se", "1a", 0.3703, 0.1663, 0.1869], ["Se", "1a", 0.8129, 0.9282, 0.2848], ["Se", "1a", 0.8602, 0.2983, 0.9513], ["Se", "1a", 0.9429, 0.621, 0.6249]], "relaxed_in": "r²SCAN+rVV10", "starting_structure": "a calculated one from the Alexandria database"}, "values": {"r²SCAN_gap_without_the_coupling_eV": 1.55, "r²SCAN_gap_with_the_coupling_eV": 1.46, "valence_top_at": "near k = (0.1, 0.06, −0.02)", "conduction_bottom_at": "near k = (0.42, −0.63, 0.25)", "valence_spin_splitting_meV": 55, "valence_spin_splitting_coefficient_α_eV_Å": 0.28, "conduction_spin_splitting_meV": 96}, "ground_state": {"method": "r²SCAN+rVV10", "program": "dft", "energy_above_hull_meV_per_atom": 107, "magnetic_order": "none"}, "notes_on_the_results": {"notes": ["Without the coupling, neither edge is a threefold level that lies clear of the other bands, so no split-off energy is given.", "Spins at the valence edge: the band's two branches lie 55 meV apart. The edge lies 0.134 Å⁻¹ from Γ, where time reversal makes them meet, and 19 meV higher than the band there. Near Γ they part by 2αk, with a linear coefficient α of 0.28 eV Å roughly along [2 1 −1] and next to nothing across it. The spins keep mostly to one axis, roughly along [1 0 1]. Their component along it makes up 97% of their squared length, with each direction of k weighted by its splitting squared. Rashba's pattern makes up 60% of the spins' squared length, with the same weights.", "Spins at the conduction edge: the band's two branches lie 96 meV apart, with their spins roughly along [3 1 1]. The edge is a valley away from the k-points at which time reversal makes them meet, so it has no linear coefficient. Of such points the band comes nearest to the edge at the zone-boundary point k = (0.5, −0.5, 0), 134 meV higher, near which its branches part by 2αk, with α of 0.42 eV Å roughly along [1 0 −3], 0.21 roughly along [3 0 1], and 0.09 at right angles to both."]}, "run_times": {"this_property": ["r²SCAN single point (8 atoms, 48 k-points): 17 s on 4 vCPUs (AMD EPYC).", "r²SCAN single point (8 atoms, 180 k-points): 11 s on 16 vCPUs (AMD EPYC).", "r²SCAN single point with band energies (8 atoms, 48 k-points, bands at 155 k-points): 14 s on 16 vCPUs (AMD EPYC).", "r²SCAN single point with band energies, 2 runs (8 atoms, 48 k-points): 22 s (bands at 60 k-points) and 24 s (bands at 45 k-points) on 4 vCPUs (AMD EPYC).", "r²SCAN+SOC single point with band energies (8 atoms, 48 k-points, with a search for the band edges over many further k-points): 49 s on 16 vCPUs (AMD EPYC).", "Together these used 24 vCPU-minutes."]}}